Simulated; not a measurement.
{"step": "CH3C* → CH2C* + H*", "face": "Ir(211)", "about": "Part of a network of reactions for the thermal atomic layer deposition of Ir on itself. The slab was cut from the crystal at rev-vdW-DF2's lattice (a = 3.859 Å), and is 8.5 Å thick, with its lowest 50% of atoms held. It has (111) terraces three atoms wide, between (100) steps. In rev-vdW-DF2's tests of this slab with Cl, CO and an adatom, a finer k-mesh than the energies' moved an energy of adsorption by up to 0.008 eV (0.4%), a wider cell (where the site was the same) by 0.009 eV (0.5%), and more held layers by 0.02 eV (1.2%), where the percentages are of those energies' mean size.", "method": "Plane-wave PAW DFT in our DFT code. rev-vdW-DF2 made the structures and vibrations, from starts that learned potentials proposed, and r²SCAN+rVV10, optB88-vdW and RPBE are single points on those structures. optB88-vdW is close kin to rev-vdW-DF2, so their agreement shows little, and RPBE has no dispersion, so it binds large fragments too weakly. A star marks what is adsorbed. Each fragment is alone in its cell on a clean face, where a film that grows is crowded and rough. Energies are electronic, with no zero-point energy unless they say so. The slab is Ir72, with its lowest 36 atoms held, in a cell of 1.09 nm² by 25 Å, with a dipole correction. Its k-mesh is 2×2 shifted for structures and 3×3 shifted for energies, which are extrapolated from a Gaussian smearing of 0.2 eV. Each energy had a search for lower electronic states. rev-vdW-DF2's also tested for a magnet, and the other methods have spin only where it found one. Wavenumbers are with the slab held still, so by the reduced mass the stretch of a bond to one of its atoms is too low, by up to about half where that atom is much the lighter. Reactants and products are each at their lowest found, and apart, from runs that aren't among those timed here. Atoms count as bonded within 1.22 times the sum of their covalent radii plus 0.1 Å, and hollows of different stacking aren't told apart.", "search": "The learned potential PET-MAD began 18 scans and 40 guesses with the bonds half made, and refined the lowest, which it also tried at 24 other places. Another learned potential climbed from 32 copies of the lowest tops. DFT tried 1 of the lowest paths, and a lower one may exist. Moves between sites and conformers are taken to be faster than the step. One calculator jumped between all these structures, which is the likely cause of any warning on its trajectory's energy.", "known_errors": ["Against 15 barriers of small molecules on Ru, Rh, Ir and NiAl, derived from measurements (three are those of functionals that match molecular beams, one of them RPBE), the mean absolute error was 0.41 eV (46% of the mean size) in rev-vdW-DF2, 0.50 (55%) in r²SCAN+rVV10, 0.35 (39%) in optB88-vdW and 0.16 (18%) in RPBE. On average rev-vdW-DF2 put the 7 from the gas 0.56 eV (77%) too low, the 5 splittings on the surface 0.29 eV (31%) too low and the 3 recombinations 0.28 eV (22%) too high. In rev-vdW-DF2, 29 differences between them of over 0.2 eV (0.87 on average) were 58% off, and 86% had the right sign. So rev-vdW-DF2 missed our pass mark (0.2 eV and 25%, with differences under 50% off and 85% right in sign). RPBE met it. Trends between faces are barely tested. No measured case had a halogen, a precursor or a large ligand, or was on Mo or a silicide.", "A random 162 steps were searched again on PET-MAD alone, about three times as hard and from another seed. In rev-vdW-DF2 its top was over 0.1 eV lower (about 14% of a typical barrier) in 24, and that much higher in 11. Only 10 of the lower ones were converged saddles that lead to the products, and those were at most 0.5 eV lower.", "As a test of the program alone, VASP made r²SCAN+rVV10 single points on the same structures for 1099 steps of smaller fragments without spin. Its barriers differed from our DFT code's by a mean 0.004 eV (0.6% of their mean size), and by at most 0.03."], "outcome": "The top is a saddle that was converged on DFT's forces, with a negative curvature along its mode. DFT relaxations from its two sides gave the structures before and after it. Those could stop at 0.05 eV/Å, so either may be a shelf and no true minimum.", "top_above_the_reactants_eV": {"rev-vdW-DF2": 0.59, "r²SCAN+rVV10": 0.5, "optB88-vdW": 0.68, "RPBE": 0.71, "range": "0.21 eV, 34% of their mean size (0.18 eV without RPBE)"}, "reaction_energy_eV": {"rev-vdW-DF2": -0.16, "r²SCAN+rVV10": -0.29, "optB88-vdW": -0.09, "RPBE": -0.04, "range": "0.25 eV, 172% of their mean size (0.20 eV without RPBE)", "signs": "agree"}, "rates": {"about": "By transition-state theory, at kT/h over the highest in free energy of the top and the two sides, with no tunnelling, diffusion or count of equivalent paths. Where two fragments meet, a constant is per site, and is to be multiplied by both coverages. The adsorbate's atoms vibrate harmonically on a rigid slab, with imaginary modes and those under 50 cm⁻¹ raised to that, which understates the entropy of what is loosely bound.", "°C": [200, 300, 400], "forward": {"rev-vdW-DF2_zero_point_change_to_the_top_eV": -0.12, "rev-vdW-DF2_prefactor_over_the_top_at_300_°C_per_s": "2.3e+12", "log10_rate_constant_per_s": {"rev-vdW-DF2": [7.3, 8.2, 8.9], "r²SCAN+rVV10": [8.3, 9.0, 9.5], "optB88-vdW": [6.4, 7.5, 8.2], "RPBE": [6.0, 7.2, 8.0], "range": [2.3, 1.8, 1.5], "range_without_RPBE": [1.9, 1.5, 1.3]}}, "backward": {"rev-vdW-DF2_zero_point_change_to_the_top_eV": 0.0, "rev-vdW-DF2_prefactor_over_the_top_at_300_°C_per_s": "8.3e+12", "log10_rate_constant_per_s": {"rev-vdW-DF2": [4.9, 6.3, 7.3], "r²SCAN+rVV10": [4.5, 6.0, 7.0], "optB88-vdW": [4.7, 6.2, 7.2], "RPBE": [4.9, 6.3, 7.3], "range": [0.4, 0.3, 0.3], "range_without_RPBE": [0.4, 0.3, 0.3]}}}, "in_rev-vdW-DF2": {"apart": {"CH3C*": "C to 3 Ir", "CH2C*": "C to 3 Ir; C to 1 Ir", "H*": "H to 2 Ir"}, "along_the_path": {"before": {"eV_against_the_top_on_the_structures_mesh": -0.61, "parting_C2–H4_Å": 1.1, "bonded": "C to 3 Ir"}, "top": {"eV_against_the_top_on_the_structures_mesh": 0.0, "parting_C2–H4_Å": 1.49, "bonded": "C to 3 Ir; C to 1 Ir; H to 1 Ir"}, "after": {"eV_against_the_top_on_the_structures_mesh": -0.68, "parting_C2–H4_Å": 2.7, "bonded": "C to 3 Ir; C to 1 Ir; H to 2 Ir"}}, "at_the_top": {"bonds_to_the_slab_Å": {"C1–Ir(s)": [1.99, 2.01, 2.07], "C2–Ir(s)": [2.29], "H4–Ir(s)": [1.69]}, "own_bonds_Å": {"C1–C2": 1.44, "C2–H3": 1.1, "C2–H5": 1.09}, "bader_charge_e": -0.27, "bader_charges_e": {"C1": -0.39, "C2": -0.04, "H3": 0.08, "H4": 0.0, "H5": 0.08}, "work_function_eV": {"clean": 5.53, "with_it": 4.92}, "d_band_centre_of_the_bonded_atoms_when_clean_eV": -2.03, "largest_move_of_a_slab_atom_Å": 0.16, "wavenumbers_cm-1": "772i 178 284 363 468 494 522 893 1025 1077 1205 1401 1873 2988 3070", "structure_Å": "C1 0.00 0.00 0.97; C2 -0.47 0.74 2.12; H3 0.27 0.97 2.89; H4 -0.60 2.18 1.74; H5 -1.47 0.53 2.50; Ir(s) -0.81 -0.89 -0.64; Ir(s) 1.76 -0.04 0.06; Ir(s) -0.49 1.81 0.10"}}, "run_times": ["a search for a fragment's poses with the learned potential PET-MAD (77 atoms): 149 s on 16 vCPUs (AMD EPYC).", "a search for a step's saddles with the learned potential PET-MAD (77 atoms): 650 s on 16 vCPUs (Intel Xeon).", "rev-vdW-DF2 search for a saddle and its ends in our DFT code, with the learned potential PET-MAD choosing the steps (77 atoms): 485 s on 16 vCPUs (AMD EPYC).", "rev-vdW-DF2 relaxation of a slab in our DFT code (72 atoms): 37 s on 16 vCPUs (AMD EPYC).", "rev-vdW-DF2 single point on a slab in our DFT code, with a search for lower electronic states, 3 runs (72 to 77 atoms): 23 to 368 s each on 16 vCPUs (AMD EPYC).", "r²SCAN+rVV10 single point on a slab in our DFT code, with a search for lower electronic states, 2 runs (72 to 77 atoms): 120 to 176 s each on 16 vCPUs (AMD EPYC).", "optB88-vdW single point on a slab in our DFT code, with a search for lower electronic states, 2 runs (72 to 77 atoms): 48 to 88 s each on 16 vCPUs (AMD EPYC, Intel Xeon).", "RPBE single point on a slab in our DFT code, with a search for lower electronic states, 2 runs (72 to 77 atoms): 37 to 45 s each on 16 vCPUs (AMD EPYC).", "searches for saddles and their ends with a learned potential, and not DFT (77 atoms): 18 s on one shared H100.", "rev-vdW-DF2 force constants of an adsorbate by finite differences in our DFT code (77 atoms): 493 s on 16 vCPUs (AMD EPYC)."]}